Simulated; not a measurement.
{"material": "amorphous SiO₂/largely crystalline HfO₂ with an oxide layer of Nb, at 10.9×10¹⁴ cations/cm²", "family": "thinner and thicker dipole layers between amorphous silica and largely crystalline hafnia", "design": {"dopant": "Nb", "codopant": null, "share": 50, "cations": 12}, "added_cations_1e14_per_cm2": {"Nb": 10.88}, "method": "Learned potentials made this structure. NEP89 quenched the two films, and PET-MAD relaxed them, and then, with every mass set to 25 u, melted the middle of the stack at 5000 K, held it at 3200 K for 4.5 ps, cooled it to 1400 K in 9 ps and then to 100 K, and relaxed it. r²SCAN at 500 eV (PAW, Γ point, dipole correction) then relaxed it for up to 12 steps, towards 0.12 eV/Å. Atoms tagged 0 stayed where the potentials put them, and those tagged 2 moved as one body. The undoped stacks' and crystalline oxides' values were calculated beforehand in the DFT code, with the same PAW files. A threshold shift is the vacuum step of a blank, which is the same stack with a layer of HfO₂, less this stack's. The blank's layer has as many cations as this one. What HSE06 adds to the blank is taken from a blank with eight. No cell was tested for whether bonds still join the silica to the hafnia.", "check_against_measurements": "At this dose the method failed its check. With La, Al and Y, mean shifts from the blank were 0.37 V off, where predicting no shift gives 0.29, though the three came out in the measured order. From the stack with no layer, which wasn't the check's zero, they were 0.20 V off. The measured values were interpolated or scaled from other doses, and the other elements and quantities are unchecked at this one. No measured shift was compared for Nb.", "limits": "There is no silicon channel, gate metal or fixed charge, and the layer was put at the interface by hand. The potentials have no explicit long-range electrostatics. PET-MAD's energies favour large dipoles more than r²SCAN's do, so it probably exaggerates differences between layers. The slab's free faces can set its gap. The melt's height is fixed by an assumed volume for each oxide, which the added thickness mostly repeats.", "note": "This is one small glass. Its step scatters from glass to glass by 0.6 to 1.2 V, depending on the layer, so only the mean of many is a prediction. A state's shares are as the DFT code divides it among the atoms, and another division would give other shares.", "zero_of_the_shifts": "The blank only adds HfO₂ to HfO₂, which should shift nothing, yet its vacuum step lies 0.41 ± 0.05 V from that of the stack with no layer, for an unknown cause. So the zero of these shifts is unsure by about that much, and those from the blank were mostly more negative than the measured ones.", "threshold_shift_of_all_cells_V": {"mean": -0.447, "standard_error": 0.063, "cells": 127, "mean_from_the_stack_with_no_layer": -0.03}, "r2SCAN": {"vacuum_step_hafnia_less_silica_eV": -0.728, "slab_gap_eV": 2.55, "highest_filled_state_shares": {"Si": 0.0, "O": 0.96, "Hf": 0.04, "Nb": 0.0}, "lowest_empty_state_shares": {"Si": 0.0, "O": 0.3, "Hf": 0.02, "Nb": 0.68}, "threshold_shift_V": -0.776, "largest_force_left_eV_per_angstrom": 0.066, "dopants": {"Nb": {"effective_coordination_number": 4.82, "oxygen_bond_angstrom": 1.925, "share_of_its_oxygens_on_Si": 0.17, "share_of_its_oxygens_on_Hf": 0.59}}, "Si_O_Si_bridges": 43, "oxygens_on_one_Si": 10, "O_O_bonds": 0}, "structure_from_the_learned_potentials": {"cell_angstrom": [10.5, 10.5, 31.0], "elements": "Si O O Si O O Si O O O O O O O O O O O Si Si O Si O O O O Si Si O O Si O O Si Si O Si O Si Si O O O O Si Si O O O O O O O Si Si O O O Si Si Si O O Si O O O Si O O O Si O O O O Hf O O O O Hf O O O O Hf O O O O O O Hf O Hf O O Hf O O O O Hf Hf Hf Hf Hf O Hf Hf Hf Hf O Hf Hf Hf O Hf O O O O Hf O Hf O O O O O O O O O O Hf O O Hf O Hf O O O O O O Nb O Nb O Nb O O Nb O O O Nb Nb O Nb O O Nb Nb O O Nb O O Nb O O O Nb O O O O O O O O O", "tags": "001001101000110110010000100110111011001001111000011011011100100101110101111211211112112222121222212212221121211121221122111221112212122211222112111111111111111111111111111111111111111111", "positions_angstrom": [[9.808, 4.388, 5.855], [6.827, 3.411, 7.648], [8.819, 6.459, 11.933], [0.954, 9.727, 6.302], [6.502, 7.398, 5.306], [2.778, 7.489, 11.829], [3.056, 4.555, 9.114], [2.878, 5.903, 8.211], [8.511, 7.6, 9.645], [0.759, 0.532, 5.316], [5.803, 4.938, 5.858], [9.678, 7.114, 7.31], [1.474, 7.42, 14.19], [4.9, 0.006, 11.33], [9.866, 4.404, 7.469], [2.854, 8.151, 9.195], [7.619, 2.563, 13.553], [4.779, 7.23, 7.143], [6.358, 0.833, 6.29], [8.364, 1.384, 12.723], [8.28, 4.0, 5.46], [10.03, 7.358, 5.747], [0.396, 3.266, 5.362], [7.738, 0.859, 7.189], [5.07, 6.895, 9.613], [0.888, 8.255, 5.621], [6.811, 3.658, 6.052], [9.635, 6.867, 10.576], [2.005, 9.804, 10.915], [4.859, 0.7, 7.006], [10.45, 4.254, 8.968], [6.86, 8.888, 17.89], [3.727, 4.956, 10.592], [3.263, 0.778, 7.44], [5.823, 3.362, 8.911], [2.751, 1.502, 11.775], [3.914, 7.117, 8.486], [10.159, 9.804, 7.324], [5.913, 1.264, 11.121], [6.037, 6.415, 6.501], [4.265, 3.652, 8.467], [10.18, 5.589, 9.801], [5.938, 1.926, 9.66], [1.564, 3.924, 9.108], [2.889, 7.76, 13.426], [0.844, 1.93, 6.167], [7.196, 6.24, 7.66], [6.655, 10.052, 5.309], [10.175, 5.834, 5.18], [0.917, 1.441, 9.939], [6.244, 4.505, 9.976], [2.39, 1.992, 6.73], [0.453, 7.798, 10.704], [2.289, 0.789, 10.375], [7.415, 8.677, 5.703], [8.707, 0.216, 13.826], [9.534, 3.166, 9.732], [3.241, 0.878, 9.066], [9.21, 0.554, 7.836], [8.287, 7.394, 8.078], [9.89, 1.706, 10.29], [6.299, 2.237, 5.445], [8.869, 8.301, 5.059], [2.018, 8.239, 10.598], [10.222, 1.77, 7.367], [6.047, 6.137, 11.915], [7.387, 0.808, 11.572], [5.256, 5.63, 10.601], [7.6, 8.695, 7.346], [9.056, 0.588, 9.444], [2.43, 9.941, 6.97], [7.387, 6.68, 12.695], [10.332, 0.749, 19.948], [4.831, 5.557, 20.104], [6.282, 5.363, 22.264], [6.285, 8.986, 25.93], [4.69, 1.232, 21.845], [1.302, 3.061, 20.69], [2.787, 8.988, 25.932], [6.308, 0.152, 22.346], [9.31, 5.084, 22.268], [0.863, 0.297, 18.259], [4.998, 6.129, 17.134], [4.532, 6.583, 23.927], [9.887, 4.1, 18.68], [4.593, 10.237, 20.453], [4.53, 2.585, 25.504], [9.783, 6.547, 25.889], [1.034, 9.307, 24.118], [2.784, 3.733, 25.941], [6.399, 1.744, 15.94], [6.281, 1.292, 25.874], [2.794, 0.563, 22.316], [2.784, 10.422, 24.398], [1.026, 1.337, 23.919], [6.286, 10.423, 24.402], [4.53, 1.332, 23.918], [3.229, 8.194, 21.829], [9.785, 10.427, 24.404], [9.785, 8.99, 25.936], [9.77, 0.044, 22.298], [4.535, 9.305, 24.113], [8.034, 1.336, 23.922], [4.535, 7.839, 25.508], [4.547, 6.709, 21.821], [8.05, 1.455, 21.807], [1.031, 2.585, 25.509], [0.964, 1.201, 21.631], [6.278, 3.734, 25.931], [2.749, 2.803, 19.226], [1.366, 7.032, 21.676], [6.201, 4.004, 20.701], [8.036, 7.839, 25.509], [9.881, 2.544, 22.099], [6.282, 5.173, 24.407], [2.782, 5.174, 24.414], [8.021, 6.699, 21.7], [6.302, 2.6, 22.092], [1.034, 7.841, 25.514], [9.782, 1.294, 25.879], [7.896, 10.404, 20.481], [6.311, 7.874, 21.487], [8.112, 3.016, 20.378], [9.784, 5.177, 24.415], [8.037, 6.585, 23.926], [5.487, 6.233, 15.215], [9.774, 7.715, 21.854], [4.435, 2.77, 20.405], [8.034, 4.059, 24.121], [8.038, 9.308, 24.116], [2.822, 5.636, 22.281], [2.784, 6.546, 25.885], [6.215, 0.69, 18.73], [2.78, 1.292, 25.869], [1.033, 4.06, 24.126], [6.287, 6.543, 25.879], [9.63, 9.336, 20.559], [9.934, 9.228, 18.434], [4.529, 4.056, 24.116], [8.032, 2.587, 25.508], [9.781, 3.736, 25.941], [6.317, 9.241, 19.855], [3.95, 2.09, 17.668], [1.03, 6.588, 23.931], [9.705, 1.712, 11.899], [3.234, 9.368, 13.587], [0.759, 10.173, 16.083], [5.387, 4.183, 14.837], [3.738, 6.282, 18.577], [3.963, 1.74, 14.361], [1.06, 6.639, 15.895], [7.287, 8.328, 12.857], [10.374, 3.186, 16.655], [3.972, 6.783, 14.103], [2.871, 4.649, 18.511], [3.898, 0.526, 12.939], [7.925, 6.284, 17.496], [1.176, 9.091, 20.814], [10.349, 2.198, 15.075], [9.704, 0.392, 15.635], [2.999, 9.181, 19.954], [4.602, 8.088, 19.293], [10.006, 4.023, 20.821], [0.525, 5.578, 20.576], [8.526, 3.73, 16.613], [5.746, 2.021, 17.687], [7.023, 9.353, 14.4], [9.479, 1.242, 17.267], [6.371, 3.714, 18.479], [8.504, 8.143, 17.741], [7.258, 6.113, 14.19], [8.42, 9.362, 15.897], [8.102, 4.622, 18.27], [2.298, 0.829, 19.786], [1.262, 2.305, 17.714], [2.443, 6.883, 16.988], [5.795, 2.526, 14.256], [5.313, 2.263, 12.295], [5.958, 8.246, 15.335], [10.048, 7.359, 16.553], [8.248, 7.926, 19.751], [2.408, 7.131, 19.738], [2.313, 9.393, 18.239], [7.804, 5.411, 20.077], [0.717, 4.75, 15.965], [5.861, 0.174, 13.872]]}, "structure_after_r2SCAN": {"cell_angstrom": [10.5, 10.5, 31.0], "elements": "Si O O Si O O Si O O O O O O O O O O O Si Si O Si O O O O Si Si O O Si O O Si Si O Si O Si Si O O O O Si Si O O O O O O O Si Si O O O Si Si Si O O Si O O O Si O O O Si O O O O Hf O O O O Hf O O O O Hf O O O O O O Hf O Hf O O Hf O O O O Hf Hf Hf Hf Hf O Hf Hf Hf Hf O Hf Hf Hf O Hf O O O O Hf O Hf O O O O O O O O O O Hf O O Hf O Hf O O O O O O Nb O Nb O Nb O O Nb O O O Nb Nb O Nb O O Nb Nb O O Nb O O Nb O O O Nb O O O O O O O O O", "tags": "001001101000110110010000100110111011001001111000011011011100100101110101111211211112112222121222212212221121211121221122111221112212122211222112111111111111111111111111111111111111111111", "positions_angstrom": [[9.808, 4.388, 5.855], [6.827, 3.411, 7.648], [8.859, 6.443, 11.915], [0.954, 9.727, 6.302], [6.502, 7.398, 5.306], [2.812, 7.497, 11.804], [3.065, 4.559, 9.118], [2.878, 5.903, 8.211], [8.526, 7.598, 9.641], [0.759, 0.532, 5.316], [5.803, 4.938, 5.858], [9.678, 7.114, 7.31], [1.518, 7.482, 14.152], [4.995, -0.006, 11.328], [9.866, 4.404, 7.469], [2.862, 8.16, 9.183], [7.688, 2.627, 13.509], [4.779, 7.23, 7.143], [6.358, 0.833, 6.29], [8.441, 1.44, 12.7], [8.28, 4.0, 5.46], [10.03, 7.358, 5.747], [0.396, 3.266, 5.362], [7.738, 0.859, 7.189], [5.073, 6.894, 9.605], [0.888, 8.255, 5.621], [6.811, 3.658, 6.052], [9.661, 6.87, 10.563], [2.013, 9.81, 10.906], [4.859, 0.7, 7.006], [10.468, 4.261, 8.959], [6.914, 8.988, 17.845], [3.741, 4.966, 10.589], [3.263, 0.778, 7.44], [5.824, 3.362, 8.91], [2.824, 1.5, 11.745], [3.914, 7.117, 8.486], [10.159, 9.804, 7.324], [5.981, 1.266, 11.102], [6.037, 6.415, 6.501], [4.265, 3.652, 8.467], [10.215, 5.603, 9.78], [5.958, 1.921, 9.636], [1.577, 3.924, 9.097], [2.939, 7.794, 13.398], [0.844, 1.93, 6.167], [7.196, 6.24, 7.66], [6.655, 10.052, 5.309], [10.175, 5.834, 5.18], [0.96, 1.444, 9.907], [6.246, 4.502, 9.977], [2.39, 1.992, 6.73], [0.471, 7.807, 10.692], [2.321, 0.786, 10.368], [7.415, 8.677, 5.703], [8.78, 0.276, 13.796], [9.565, 3.17, 9.726], [3.275, 0.863, 9.062], [9.21, 0.554, 7.836], [8.287, 7.394, 8.078], [9.938, 1.712, 10.276], [6.299, 2.237, 5.445], [8.869, 8.301, 5.059], [2.034, 8.247, 10.59], [10.222, 1.77, 7.367], [6.086, 6.179, 11.888], [7.472, 0.87, 11.54], [5.272, 5.64, 10.601], [7.6, 8.695, 7.346], [9.092, 0.591, 9.444], [2.43, 9.941, 6.97], [7.432, 6.701, 12.676], [10.398, 0.866, 19.908], [4.871, 5.679, 20.077], [6.338, 5.489, 22.223], [6.342, 9.114, 25.892], [4.75, 1.358, 21.814], [1.368, 3.173, 20.657], [2.844, 9.117, 25.894], [6.362, 0.285, 22.306], [9.35, 5.201, 22.22], [0.928, 0.405, 18.228], [5.056, 6.224, 17.107], [4.589, 6.712, 23.889], [9.953, 4.212, 18.657], [4.67, 10.376, 20.404], [4.587, 2.714, 25.466], [9.84, 6.676, 25.85], [1.09, 9.436, 24.08], [2.84, 3.862, 25.903], [6.449, 1.81, 15.907], [6.338, 1.421, 25.836], [2.857, 0.663, 22.261], [2.841, 10.551, 24.36], [1.083, 1.466, 23.88], [6.342, 10.552, 24.363], [4.586, 1.461, 23.88], [3.295, 8.328, 21.789], [9.842, 10.556, 24.366], [9.842, 9.119, 25.898], [9.82, 0.176, 22.252], [4.592, 9.434, 24.074], [8.091, 1.465, 23.884], [4.592, 7.968, 25.47], [4.61, 6.838, 21.788], [8.106, 1.587, 21.768], [1.088, 2.714, 25.47], [1.02, 1.316, 21.601], [6.335, 3.863, 25.893], [2.801, 2.925, 19.183], [1.429, 7.165, 21.651], [6.24, 4.131, 20.664], [8.093, 7.968, 25.471], [9.937, 2.671, 22.064], [6.339, 5.302, 24.369], [2.839, 5.303, 24.376], [8.079, 6.818, 21.677], [6.356, 2.731, 22.05], [1.091, 7.97, 25.475], [9.839, 1.423, 25.841], [7.946, 10.52, 20.451], [6.372, 7.995, 21.444], [8.169, 3.143, 20.324], [9.841, 5.306, 24.377], [8.094, 6.714, 23.888], [5.534, 6.281, 15.195], [9.834, 7.829, 21.812], [4.482, 2.885, 20.361], [8.091, 4.188, 24.083], [8.095, 9.437, 24.078], [2.881, 5.772, 22.243], [2.841, 6.675, 25.846], [6.291, 0.802, 18.688], [2.836, 1.421, 25.831], [1.09, 4.189, 24.088], [6.344, 6.672, 25.841], [9.678, 9.462, 20.524], [9.991, 9.352, 18.404], [4.586, 4.185, 24.078], [8.089, 2.716, 25.47], [9.838, 3.865, 25.902], [6.366, 9.35, 19.811], [3.996, 2.157, 17.64], [1.087, 6.717, 23.892], [9.796, 1.748, 11.889], [3.307, 9.394, 13.548], [0.846, 10.278, 16.043], [5.438, 4.233, 14.788], [3.774, 6.417, 18.544], [4.046, 1.774, 14.332], [1.11, 6.734, 15.87], [7.384, 8.35, 12.839], [10.408, 3.282, 16.624], [4.03, 6.827, 14.074], [2.948, 4.76, 18.462], [3.991, 0.551, 12.925], [8.004, 6.38, 17.479], [1.233, 9.231, 20.806], [10.407, 2.287, 15.041], [9.782, 0.484, 15.61], [3.054, 9.338, 19.953], [4.656, 8.213, 19.253], [10.081, 4.149, 20.786], [0.6, 5.694, 20.552], [8.56, 3.8, 16.61], [5.793, 2.127, 17.655], [7.121, 9.398, 14.371], [9.528, 1.33, 17.235], [6.415, 3.818, 18.44], [8.563, 8.248, 17.721], [7.305, 6.125, 14.164], [8.485, 9.465, 15.874], [8.157, 4.718, 18.268], [2.365, 0.939, 19.747], [1.303, 2.416, 17.69], [2.492, 7.005, 16.956], [5.871, 2.573, 14.229], [5.377, 2.27, 12.264], [6.068, 8.275, 15.293], [10.114, 7.486, 16.517], [8.317, 8.031, 19.708], [2.456, 7.251, 19.713], [2.367, 9.488, 18.232], [7.85, 5.539, 20.04], [0.755, 4.849, 15.964], [5.954, 0.221, 13.846]]}, "run_times": ["melt and quench of 2 cells with the learned potential PET-MAD, 64 runs (186 atoms): 3,165 to 6,610 s each on 4 vCPUs (AMD EPYC, Intel Xeon).", "r²SCAN relaxation, 128 runs (186 atoms): 113 to 1,153 s each on 16 vCPUs (AMD EPYC, Intel Xeon).", "HSE06 single point, 4 runs (186 atoms): 591 to 1,228 s each on 16 vCPUs (AMD EPYC, Intel Xeon)."]}